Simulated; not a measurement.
{"formula": "AlNb3(AsO4)6", "space_group": "R3", "property": "large polarons", "method": {"name": "r²SCAN, by Fröhlich's model and Feynman's solution of it, from the band masses, the Born charges and the vibrations at Γ", "program": "dft", "known_error": "In our tests on six simple semiconductors and halides, the electrons' coupling lay within 20% of the value that follows from measurements in five (listed by Devreese, arXiv:cond-mat/0004497) and was half of it in CuCl (whose measured phonon we took from memory), and holes, edges of d or f bands and compounds of Pb, Bi or Po weren't tested."}, "notes": ["Spin–orbit coupling is left out. Where an edge is made of the levels of As, other than s levels, it can change that carrier's mass severalfold, and the other values change with the mass.", "Masses are in electron masses, at the polar phonons' energy from each band edge, and α is the Fröhlich coupling. The model leaves out short-range forces, which can trap a carrier whatever its α.", "Here k is in the reciprocal vectors of the cell that is given.", "The remaining notes are on the crystal's structure and ground state.", "In a wide-gap oxide of Ti, V, Nb, Ta, Mo or W, the gap in r²SCAN is typically 0 to 15% below the measured edge of absorption, by our tests."], "caution": "Some of these results are doubtful; see the notes after them.", "values": {"electron_frohlich_coupling": 6.78, "electron_polaron_binding_meV": null, "electron_polaron_mass_m_e": null, "hole_frohlich_coupling": 8.79, "hole_polaron_binding_meV": null, "hole_polaron_mass_m_e": null, "mean_longitudinal_polar_phonon_meV": 78}, "structure": {"cell": {"a": 8.75, "c": 23.016}, "sites": [["Al", "3a", 0, 0, 0.0011], ["Nb", "3a", 0, 0, 0.2171], ["Nb", "3a", 0, 0, 0.4968], ["Nb", "3a", 0, 0, 0.7113], ["As", "9b", 0.0091, 0.735, 0.1013], ["As", "9b", 0.0161, 0.2951, 0.6078], ["O", "9b", 0.0208, 0.1943, 0.5457], ["O", "9b", 0.0692, 0.8537, 0.7556], ["O", "9b", 0.0882, 0.8837, 0.0491], ["O", "9b", 0.1579, 0.4773, 0.9317], ["O", "9b", 0.1548, 0.6665, 0.1128], ["O", "9b", 0.1608, 0.6834, 0.8323], ["O", "9b", 0.196, 0.4608, 0.3264], ["O", "9b", 0.2035, 0.0834, 0.9541]], "relaxed_in": "r²SCAN", "starting_structure": "a guess, made by putting other elements into another crystal's structure, and relaxing or resizing it with learned potentials"}, "ground_state": {"method": "r²SCAN", "program": "dft", "energy_above_hull_meV_per_atom": 0, "magnetic_order": "none"}, "notes_on_the_results": {"notes": ["ε∞ is 3.39 and ε₀ is 12.1, and 1/ε∞ − 1/ε₀, as a mean over directions, is 0.213. The longitudinal polar modes that screen most lie between 42 and 125 meV.", "Electrons, at the zone-boundary point k = (0, 0.5, 1): the conductivity mass is 8.5, and α uses ⟨√m⟩² = 5.5. Summed over the polar modes, α is 6.78, and with a mean phonon of 78 meV the length √(ħ/2mω) is 3.0 Å. The polaron is bound by 609 meV, and its mass is 120. By direction and band, the masses run from about 2.4 to 12 or more, so one mass stands for them only roughly. The polaron's binding and mass count as no value, since so strongly coupled a carrier may well trap itself and hop, which a large polaron's model doesn't describe.", "Holes, at Γ: the conductivity mass is 14, and α uses ⟨√m⟩² = 9.2, over 2 bands. Summed over the polar modes, α is 8.79, and with a mean phonon of 78 meV the length √(ħ/2mω) is 2.3 Å. The polaron is bound by 868 meV, and its mass is 840. The bands' mixing, which is left out, would make the polaron heavier. By direction and band, the masses run from about 3.1 to 28 or more, so one mass stands for them only roughly. The polaron's binding and mass count as no value, since so strongly coupled a carrier may well trap itself and hop, which a large polaron's model doesn't describe. Many carriers would lie further from the edge than the band was followed, so the conductivity mass and the polaron's mass are rough. At the zone-boundary point k = (0, 0.5, 1) the valence bands are within 0.03 eV of this edge, so these carriers' values are rough.", "Each band within 0.12 eV of an edge is calculated out to 0.4 Å⁻¹ from it, and interpolated smoothly between the calculated directions. The conductivity mass is from the carriers' mean squared speed in those bands, by Boltzmann's weights. Their kT is set to two fifths of the phonons' energy, so that a parabolic band's current would be carried at that energy.", "For the coupling and the range of masses, a band is taken as a parabola in each direction, which understates α and the polaron's mass where it flattens further out. Where it doesn't reach the phonons' energy, the parabola is fitted where it comes nearest to that, and is rough. In the coupling, a split-off band counts by its Boltzmann factor at 300 K, or is left out if it's over 0.04 eV away and flat in some direction. A polaron's mass is the conductivity mass times the factor that Feynman's whole solution gives for the ellipsoid that best fits its band."]}, "run_times": {"this_property": ["r²SCAN DFPT Γ-point phonons, permittivity and Born charges with their ground state (34 atoms, 25 k-points, further k-points of its own for the field's response): 65 s on 16 vCPUs (AMD EPYC).", "r²SCAN single point with band energies, 2 runs (34 atoms, 25 k-points): 44 s (bands at 77 k-points) and 2.5 min (bands at 189 k-points) on 16 vCPUs (Intel Xeon).", "Together these used 69 vCPU-minutes."]}}